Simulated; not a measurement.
{"formula": "LaMnN2", "space_group": "Pmmn", "property": "lattice thermal conductivity", "of": {"temperature_K": 300}, "method": {"name": "the phonons' Boltzmann equation with three-phonon, four-phonon and isotope scattering but none by spins, and wave-like tunnelling between branches, on forces from r²SCAN", "program": "The DFT code, phono3py 4.13 and FourPhonon 1.3, with our own scripts for the force constants", "known_error": "In our test of r²SCAN near 300 K on 44 crystals that are bonded in three dimensions, it lay typically 13% above single crystals' measured values and 50% above polycrystals', and one in ten was off by a factor of 2. None of those was a metal or a magnet, or held hydrogen."}, "notes": ["The crystal is taken as perfectly ordered, and any mixing of its elements on one kind of site, as in a solid solution, would usually lower the conductivity, and greatly if their masses differ widely.", "The conductivity is a mean over directions, for the perfect lattice as it is at 0 K, whether or not that survives to this temperature.", "The force constants were fitted to the forces in 68 randomly displaced supercells, with Born charges found by perturbation theory with PBEsol+U, on the crystal as relaxed in that, with a U of 3.9 eV on Mn.", "The strongest bonds set the cubic forces' share, which says little of a loosely held atom.", "The carriers' medians are weighted by the heat that each mode carries, and that of the free path needn't be the product of the other two. These medians follow whichever modes still carry the heat, so more scattering can raise them.", "Branches are counted from the lowest at each wavevector.", "The phonons' mesh has 1,365 wavevectors, and a listed mode's share of the heat is that of all its equivalent wavevectors together. The modes nearest Γ also stand for the longer waves that the mesh misses, so their shares, and those of the lowest frequencies, depend on the mesh.", "Tunnelling between branches is in the conductivity, and is left out of the shares of the heat and of the medians.", "The heat capacity and the diffusivity too are the vibrations' alone.", "Wavevectors q are in the reciprocal axes of the conventional cell.", "The remaining notes are on the crystal's structure and ground state.", "r²SCAN can choose the wrong magnetic order, or give one to a crystal that really has none."], "caution": "The crystal's structure or ground state is in some doubt; see the notes after the results.", "values": {"conductivity_W_per_m_K": 8.2, "conductivity_by_axis_W_per_m_K": {"a": 6.7, "b": 12, "c": 6.2}, "isotopically_pure_conductivity_W_per_m_K": 8.2, "conductivity_in_100_nm_grains_W_per_m_K": 5.4, "conductivity_by_axis_within_one_100_nm_grain_W_per_m_K": {"a": 5.0, "b": 8.2, "c": 3.1}, "frequency_below_which_heat_is_carried_in_100_nm_grains_cm-1": {"50%": 114, "90%": 351}, "percent_of_heat_by_the_lowest_three_branches_in_100_nm_grains": 48, "lattice_thermal_diffusivity_mm2_per_s": 3.2, "isochoric_heat_capacity_MJ_per_m3_K": 2.54, "heat_carriers": {"median_free_path_nm": 29, "median_speed_km_per_s": 3.2, "median_lifetime_ps": 9.3, "percent_of_heat_capacity_that_carries_half_the_heat": 1.1}, "frequency_below_which_heat_is_carried_cm-1": {"50%": 75, "90%": 289}, "percent_of_heat_by_frequency_cm-1": {"0 to 50": 33, "50 to 100": 27, "100 to 150": 15, "150 to 200": 8, "200 to 250": 4, "250 to 300": 4, "300 to 350": 2, "350 to 400": 1, "400 to 450": 1, "over 450": 5}, "percent_of_heat_by_branch": {"1": 23, "2": 20, "3": 21, "4": 4, "5": 6, "6": 3, "7 to 24": 22}, "modes_that_carry_the_most_heat": [{"branch": 1, "at": "q = (0, 1/13, 0)", "equivalent_wavevectors": 2, "frequency_cm-1": 26, "speed_km_per_s": 3.8, "lifetime_ps": 220, "percent_of_heat": 4.5}, {"branch": 3, "at": "q = (0, 0, 1/7)", "equivalent_wavevectors": 2, "frequency_cm-1": 39, "speed_km_per_s": 6.2, "lifetime_ps": 68, "percent_of_heat": 3.4}, {"branch": 2, "at": "q = (0, 0, 1/7)", "equivalent_wavevectors": 2, "frequency_cm-1": 22, "speed_km_per_s": 3.6, "lifetime_ps": 200, "percent_of_heat": 3.3}, {"branch": 3, "at": "q = (0, 1/13, 1/7)", "equivalent_wavevectors": 4, "frequency_cm-1": 60, "speed_km_per_s": 6.2, "lifetime_ps": 32, "percent_of_heat": 2.8}, {"branch": 1, "at": "q = (1/15, 1/13, 1/7)", "equivalent_wavevectors": 8, "frequency_cm-1": 37, "speed_km_per_s": 3.4, "lifetime_ps": 50, "percent_of_heat": 2.3}, {"branch": 3, "at": "q = (1/15, 0, 0)", "equivalent_wavevectors": 2, "frequency_cm-1": 34, "speed_km_per_s": 5.3, "lifetime_ps": 54, "percent_of_heat": 2.0}, {"branch": 3, "at": "q = (0, 1/13, 0)", "equivalent_wavevectors": 2, "frequency_cm-1": 48, "speed_km_per_s": 6.8, "lifetime_ps": 28, "percent_of_heat": 1.9}, {"branch": 1, "at": "q = (1/15, 0, 1/7)", "equivalent_wavevectors": 4, "frequency_cm-1": 28, "speed_km_per_s": 3.1, "lifetime_ps": 71, "percent_of_heat": 1.5}], "heat_capacity_weighted_anharmonic_linewidth_percent_of_frequency": 2.3, "cubic_forces_at_classical_thermal_displacements_percent_of_harmonic": 14, "four_phonon_percent_of_heat_carrying_phonons_scattering": 4, "tunnelling_percent_of_conductivity": 3}, "structure": {"origin_choice": 2, "cell": {"a": 3.547, "b": 3.896, "c": 7.774}, "sites": [["La", "2a", 0.25, 0.25, 0.1693], ["Mn", "2a", 0.25, 0.25, 0.5868], ["N", "2a", 0.25, 0.25, 0.8485], ["N", "2b", 0.25, 0.75, 0.5649]], "relaxed_in": "r²SCAN", "starting_structure": "a calculated one, made by putting other elements into a structure from the Materials Project or the Crystallography Open Database and relaxing it with the learned potential PET-OMat"}, "ground_state": {"method": "r²SCAN", "program": "dft", "energy_above_hull_meV_per_atom": 0, "magnetic_order": "antiferromagnetic"}, "notes_on_the_results": {"notes": ["The forces are those of the antiferromagnetic state that was calculated, at 0 K. Its spins then have less symmetry than the crystal, so the fit averages the force constants over their domains, and misses the harmonic forces by 5.8%. Heat that the spins carry is left out, and so is their scattering of phonons. That scattering would lower the lattice's part, above all where the spins are disordered. In our test at 300 K, MnF₂, MnO and MnTe, and NiO and Fe₂O₃ with a U, came out at 0.7 to 1.4 times their measured conductivities, but Cr₂O₃ at 3.4 times.", "The conductivity would be 4% higher without four-phonon scattering, and 2% lower in the relaxation-time approximation.", "Our own correction for the longest sound waves, which phono3py's mesh samples poorly, gives 13% of the conductivity.", "The grains' walls are taken to scatter every phonon. The conductivity in grains includes 0.26 W/(m K) of tunnelling, which was calculated again with the walls' scattering added to the modes' widths. The values by axis within one grain include tunnelling.", "Tunnelling isn't calculated again for the mean values without four-phonon scattering and with one isotope of each element, but is held at 0.25 W/(m K).", "By the fitted force constants, the lowest optical mode at Γ is 93 cm⁻¹, moving the atoms mostly along a, with 89% of its kinetic energy on La; and the lowest mode of the waves that double the cell, at q = (0, 0, 1/2), is 65 cm⁻¹, moving the atoms mostly along b, with 94% of its kinetic energy on La. A mode can be low because its atoms are heavy, so these shares needn't show which atom is held most loosely.", "A separate calculation of its harmonic spectrum, by frozen waves, found no imaginary mode at its own wavevectors.", "The remaining notes are on the crystal's structure and ground state.", "Without a U, the gap in r²SCAN of a compound with moments on an open d shell can be several times too narrow."]}, "run_times": {"this_property": ["Drawing of randomly displaced supercells: 2 s on 4 vCPUs (AMD EPYC).", "r²SCAN single point, 72 runs (spin-polarised): from 30 s (48 atoms, 25 k-points) to 3.8 min (80 atoms, 48 k-points) on 16 vCPUs (AMD EPYC), summing to 1.8 h.", "PBEsol+U single point, 4 runs (16 atoms, spin-polarised): from 7 s (24 k-points, light settings) to 12 s (48 k-points) on 4 vCPUs (AMD EPYC), summing to 40 s.", "PBEsol+U single point, 2 runs (16 atoms, spin-polarised): 10 s (168 k-points) and 12 s (192 k-points) on 16 vCPUs (AMD EPYC).", "PBEsol+U search for the lowest filling of the orbitals, 2 runs (16 atoms, spin-polarised, light settings): 5 s (12 k-points) and 7 s (16 k-points) on 4 vCPUs (AMD EPYC).", "PBEsol+U relaxation (16 atoms, 96 k-points, spin-polarised, 6 steps): 19 s on 16 vCPUs (AMD EPYC).", "PBEsol+U single point with band energies, 2 runs (16 atoms, 168 k-points, spin-polarised): 14 s (bands at 24 k-points) and 27 s (bands at 181 k-points) on 16 vCPUs (AMD EPYC).", "PBEsol+U DFPT permittivity and Born charges with their ground state (16 atoms, 168 k-points, 384-point k-mesh for the density and further k-points of its own for the field's response, spin-polarised): 2.6 min on 16 vCPUs (AMD EPYC).", "phono3py and FourPhonon, phonon Boltzmann transport with three-phonon scattering and randomly sampled four-phonon processes, after a fit of force constants to given forces (8 atoms, 1,365 three-phonon q-points): 3.0 min on 16 vCPUs (AMD EPYC).", "Together these used 30 vCPU-hours."]}}